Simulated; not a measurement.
{"material": "amorphous Ta₀.₇Y₀.₃O₂.₂ on GaN", "family": "amorphous insulators on GaN and silicon carbide", "design": {"channel": "GaN", "host": "Ta", "guest": "Y", "share": 0.3, "nitrogen": 0}, "what": "one periodic stack of amorphous Ta₀.₇Y₀.₃O₂.₂ and GaN(0001), with two interfaces", "formula": "Ga120Ta21Y9H18N120O75", "method": "Quenched from the melt with the learned potential PET-MAD, and partly relaxed in r²SCAN with the channel's inner planes held. The barriers use this stack's line-up, HSE06 edges for the channel, and dielectric-dependent PBE0 edges for the vibrating glass. The channel is two mirrored halves, whose backs are capped with hydrogen and face each other across a gap.", "check_against_measurements": {"summary": "Barriers for holes were compared with 18 photoemission values from three groups, mostly of simple oxides on GaN. A change of insulator within one group's values was 0.63 eV off, against 1.03 eV for predicting no change, but among the metal oxides alone it was hardly better than predicting no change. Barriers for electrons failed the same check (1.6 eV off, no better than no change), and oxynitrides, the interface's own dipole and the other properties are unchecked.", "properties": {"barrier for holes": {"bar": "missed, with an error in a change of 0.63 eV, where 0.5 was allowed and predicting no change gives 1.03", "least_change_taken_as_resolved": "0.65 eV"}}, "failed": {"barrier for electrons": "an error in a change of 1.63 eV, against a bar of 0.50 and 1.60 for predicting no change"}}, "known_limit": "Against 12 measured cases on GaN and SiC, ten of this method's conduction edges were within about 0.8 eV, as often high as low. MgO's was about 3 eV too low, and that of an oxide of Al and Ti 1.5 eV too high. So a change in the barrier for electrons between insulators was no better than predicting none.", "caveats": ["By our own rule, a cell is partly crystallised if its cations' strongest Bragg peak is over half a perfect crystal's. Glassy ones have 0.15 to 0.4 of it, and some lie between.", "The hybrid's gaps of these glasses can miss those of real films by about 2 eV either way. Silica's is 9.9 eV against a measured 8.9 (Afanas'ev and Stesmans, 2000), and MgO's barriers on GaN are 2.3 eV for holes and 0.1 for electrons, against a measured 1.2 and 2.8 (Supardan and colleagues, 2019)."], "against_photoemission": "This very pair wasn't compared. In the check's Ta₂O₅ on GaN, the insulator's conduction edge over the channel's valence edge is 0.78 eV above one group's measured value, and the barrier for holes is 0.44 eV above one group's measured value. This design may miss by another amount.", "quench_ps": 13.8, "partly_crystallised": false, "strongest_bragg_peak_of_the_cations": 0.371, "barriers_ev": {"electrons": 1.502, "holes": 1.195}, "r2scan_gap_at_one_k_point_ev": 2.394, "largest_force_left_ev_angstrom": 0.994, "structure_from_learned_potential": {"lattice_angstrom": [[9.567, 5.524, 0.0], [-9.567, 5.524, 0.0], [0.0, 0.0, 44.474]], "sites_fractional": [["Ga", 0.9974, 0.4957, 0.6281], ["Ga", 0.1648, 0.8287, 0.6321], ["Ga", 0.0018, 0.0007, 0.6311], ["Ga", 0.1645, 0.3325, 0.6306], ["Ga", 0.3318, 0.6647, 0.6312], ["Ga", 0.3278, 0.1651, 0.6341], ["Ga", 0.4991, 0.5018, 0.6301], ["Ga", 0.6665, 0.8313, 0.6297], ["Ga", 0.4994, 0.9992, 0.6304], ["Ga", 0.666, 0.3305, 0.6314], ["Ga", 0.8323, 0.6639, 0.6292], ["Ga", 0.8303, 0.163, 0.6282], ["N", 0.1658, 0.6654, 0.6157], ["N", 0.3301, 0.9991, 0.6184], ["N", 0.1662, 0.1661, 0.6163], ["N", 0.3315, 0.4993, 0.6164], ["N", 0.4988, 0.8314, 0.617], ["N", 0.4969, 0.3307, 0.6185], ["N", 0.6671, 0.6658, 0.6151], ["N", 0.8342, 0.997, 0.6157], ["N", 0.6642, 0.1651, 0.6151], ["N", 0.8306, 0.4968, 0.616], ["N", 0.0005, 0.8325, 0.6173], ["N", 0.9977, 0.3292, 0.6155], ["Ga", 0.1672, 0.6673, 0.5723], ["Ga", 0.3325, 0.0003, 0.5735], ["Ga", 0.167, 0.1665, 0.5728], ["Ga", 0.333, 0.5001, 0.5726], ["Ga", 0.4998, 0.833, 0.5727], ["Ga", 0.4992, 0.3324, 0.5735], ["Ga", 0.6667, 0.6667, 0.5719], ["Ga", 0.8339, 0.9993, 0.5722], ["Ga", 0.6663, 0.1666, 0.572], ["Ga", 0.8325, 0.4992, 0.5721], ["Ga", 0.0006, 0.8337, 0.5729], ["Ga", 0.0001, 0.3325, 0.5719], ["N", 0.0, 0.5, 0.5581], ["N", 0.1667, 0.8333, 0.5581], ["N", 0.0, 0.0, 0.5581], ["N", 0.1667, 0.3333, 0.5581], ["N", 0.3333, 0.6667, 0.5581], ["N", 0.3333, 0.1667, 0.5581], ["N", 0.5, 0.5, 0.5581], ["N", 0.6667, 0.8333, 0.5581], ["N", 0.5, 0.0, 0.5581], ["N", 0.6667, 0.3333, 0.5581], ["N", 0.8333, 0.6667, 0.5581], ["N", 0.8333, 0.1667, 0.5581], ["Ga", 0.0, 0.5, 0.5141], ["Ga", 0.1667, 0.8333, 0.5141], ["Ga", 0.0, 0.0, 0.5141], ["Ga", 0.1667, 0.3333, 0.5141], ["Ga", 0.3333, 0.6667, 0.5141], ["Ga", 0.3333, 0.1667, 0.5141], ["Ga", 0.5, 0.5, 0.5141], ["Ga", 0.6667, 0.8333, 0.5141], ["Ga", 0.5, 0.0, 0.5141], ["Ga", 0.6667, 0.3333, 0.5141], ["Ga", 0.8333, 0.6667, 0.5141], ["Ga", 0.8333, 0.1667, 0.5141], ["N", 0.1667, 0.6667, 0.4997], ["N", 0.3333, 1.0, 0.4997], ["N", 0.1667, 0.1667, 0.4997], ["N", 0.3333, 0.5, 0.4997], ["N", 0.5, 0.8333, 0.4997], ["N", 0.5, 0.3333, 0.4997], ["N", 0.6667, 0.6667, 0.4997], ["N", 0.8333, 1.0, 0.4997], ["N", 0.6667, 0.1667, 0.4997], ["N", 0.8333, 0.5, 0.4997], ["N", 0.0, 0.8333, 0.4997], ["N", 1.0, 0.3333, 0.4997], ["Ga", 0.1667, 0.6667, 0.4557], ["Ga", 0.3333, 1.0, 0.4557], ["Ga", 0.1667, 0.1667, 0.4557], ["Ga", 0.3333, 0.5, 0.4557], ["Ga", 0.5, 0.8333, 0.4557], ["Ga", 0.5, 0.3333, 0.4557], ["Ga", 0.6667, 0.6667, 0.4557], ["Ga", 0.8333, 1.0, 0.4557], ["Ga", 0.6667, 0.1667, 0.4557], ["Ga", 0.8333, 0.5, 0.4557], ["Ga", 0.0, 0.8333, 0.4557], ["Ga", 1.0, 0.3333, 0.4557], ["N", 0.0, 0.5, 0.4413], ["N", 0.1667, 0.8333, 0.4413], ["N", 0.0, 0.0, 0.4413], ["N", 0.1667, 0.3333, 0.4413], ["N", 0.3333, 0.6667, 0.4413], ["N", 0.3333, 0.1667, 0.4413], ["N", 0.5, 0.5, 0.4413], ["N", 0.6667, 0.8333, 0.4413], ["N", 0.5, 0.0, 0.4413], ["N", 0.6667, 0.3333, 0.4413], ["N", 0.8333, 0.6667, 0.4413], ["N", 0.8333, 0.1667, 0.4413], ["Ga", 0.0, 0.5, 0.3973], ["Ga", 0.1667, 0.8333, 0.3973], ["Ga", 0.0, 0.0, 0.3973], ["Ga", 0.1667, 0.3333, 0.3973], ["Ga", 0.3333, 0.6667, 0.3973], ["Ga", 0.3333, 0.1667, 0.3973], ["Ga", 0.5, 0.5, 0.3973], ["Ga", 0.6667, 0.8333, 0.3973], ["Ga", 0.5, 0.0, 0.3973], ["Ga", 0.6667, 0.3333, 0.3973], ["Ga", 0.8333, 0.6667, 0.3973], ["Ga", 0.8333, 0.1667, 0.3973], ["N", 0.1667, 0.6667, 0.3829], ["N", 0.3333, 1.0, 0.3829], ["N", 0.1667, 0.1667, 0.3829], ["N", 0.3333, 0.5, 0.3829], ["N", 0.5, 0.8333, 0.3829], ["N", 0.5, 0.3333, 0.3829], ["N", 0.6667, 0.6667, 0.3829], ["N", 0.8333, 1.0, 0.3829], ["N", 0.6667, 0.1667, 0.3829], ["N", 0.8333, 0.5, 0.3829], ["N", 0.0, 0.8333, 0.3829], ["N", 1.0, 0.3333, 0.3829], ["H", 0.3333, 1.0, 0.36], ["H", 0.1667, 0.1667, 0.36], ["H", 0.3333, 0.5, 0.36], ["H", 0.5, 0.8333, 0.36], ["H", 0.6667, 0.6667, 0.36], ["H", 0.6667, 0.1667, 0.36], ["H", 0.8333, 0.5, 0.36], ["H", 0.0, 0.8333, 0.36], ["H", 1.0, 0.3333, 0.36], ["Ga", 0.0021, 0.4979, 0.0013], ["Ga", 0.1685, 0.8338, 0.0008], ["Ga", 0.0041, 0.0019, 0.0003], ["Ga", 0.1697, 0.3351, 0.9996], ["Ga", 0.3344, 0.6683, 0.0014], ["Ga", 0.3374, 0.165, 0.9989], ["Ga", 0.4985, 0.5007, 0.9995], ["Ga", 0.672, 0.8355, 0.9989], ["Ga", 0.5005, 0.9992, 0.9994], ["Ga", 0.6707, 0.3349, 0.9993], ["Ga", 0.8363, 0.6662, 0.0022], ["Ga", 0.8388, 0.1663, 0.9998], ["N", 0.1667, 0.6661, 0.0148], ["N", 0.3361, 0.0004, 0.0152], ["N", 0.1725, 0.1697, 0.0135], ["N", 0.3341, 0.5004, 0.015], ["N", 0.5044, 0.8345, 0.0138], ["N", 0.5032, 0.3354, 0.0133], ["N", 0.6667, 0.6662, 0.0135], ["N", 0.8362, 0.0007, 0.0149], ["N", 0.6705, 0.1671, 0.0132], ["N", 0.8352, 0.4976, 0.0156], ["N", 0.0024, 0.8352, 0.0148], ["N", 0.0028, 0.3315, 0.0148], ["Ga", 0.1665, 0.6667, 0.0586], ["Ga", 0.3341, 0.0005, 0.0584], ["Ga", 0.1679, 0.1674, 0.0578], ["Ga", 0.3333, 0.4996, 0.0585], ["Ga", 0.5012, 0.8341, 0.058], ["Ga", 0.5005, 0.3335, 0.0577], ["Ga", 0.6662, 0.6667, 0.058], ["Ga", 0.8336, 0.0001, 0.0583], ["Ga", 0.6673, 0.1668, 0.0577], ["Ga", 0.8333, 0.499, 0.0588], ["Ga", 0.0008, 0.8341, 0.0586], ["Ga", 0.0004, 0.3327, 0.0585], ["N", 0.0, 0.5, 0.0728], ["N", 0.1667, 0.8333, 0.0728], ["N", 0.0, 0.0, 0.0728], ["N", 0.1667, 0.3333, 0.0728], ["N", 0.3333, 0.6667, 0.0728], ["N", 0.3333, 0.1667, 0.0728], ["N", 0.5, 0.5, 0.0728], ["N", 0.6667, 0.8333, 0.0728], ["N", 0.5, 0.0, 0.0728], ["N", 0.6667, 0.3333, 0.0728], ["N", 0.8333, 0.6667, 0.0728], ["N", 0.8333, 0.1667, 0.0728], ["Ga", 0.0, 0.5, 0.1168], ["Ga", 0.1667, 0.8333, 0.1168], ["Ga", 0.0, 0.0, 0.1168], ["Ga", 0.1667, 0.3333, 0.1168], ["Ga", 0.3333, 0.6667, 0.1168], ["Ga", 0.3333, 0.1667, 0.1168], ["Ga", 0.5, 0.5, 0.1168], ["Ga", 0.6667, 0.8333, 0.1168], ["Ga", 0.5, 0.0, 0.1168], ["Ga", 0.6667, 0.3333, 0.1168], ["Ga", 0.8333, 0.6667, 0.1168], ["Ga", 0.8333, 0.1667, 0.1168], ["N", 0.1667, 0.6667, 0.1312], ["N", 0.3333, 1.0, 0.1312], ["N", 0.1667, 0.1667, 0.1312], ["N", 0.3333, 0.5, 0.1312], ["N", 0.5, 0.8333, 0.1312], ["N", 0.5, 0.3333, 0.1312], ["N", 0.6667, 0.6667, 0.1312], ["N", 0.8333, 1.0, 0.1312], ["N", 0.6667, 0.1667, 0.1312], ["N", 0.8333, 0.5, 0.1312], ["N", 0.0, 0.8333, 0.1312], ["N", 1.0, 0.3333, 0.1312], ["Ga", 0.1667, 0.6667, 0.1752], ["Ga", 0.3333, 1.0, 0.1752], ["Ga", 0.1667, 0.1667, 0.1752], ["Ga", 0.3333, 0.5, 0.1752], ["Ga", 0.5, 0.8333, 0.1752], ["Ga", 0.5, 0.3333, 0.1752], ["Ga", 0.6667, 0.6667, 0.1752], ["Ga", 0.8333, 1.0, 0.1752], ["Ga", 0.6667, 0.1667, 0.1752], ["Ga", 0.8333, 0.5, 0.1752], ["Ga", 0.0, 0.8333, 0.1752], ["Ga", 1.0, 0.3333, 0.1752], ["N", 0.0, 0.5, 0.1896], ["N", 0.1667, 0.8333, 0.1896], ["N", 0.0, 0.0, 0.1896], ["N", 0.1667, 0.3333, 0.1896], ["N", 0.3333, 0.6667, 0.1896], ["N", 0.3333, 0.1667, 0.1896], ["N", 0.5, 0.5, 0.1896], ["N", 0.6667, 0.8333, 0.1896], ["N", 0.5, 0.0, 0.1896], ["N", 0.6667, 0.3333, 0.1896], ["N", 0.8333, 0.6667, 0.1896], ["N", 0.8333, 0.1667, 0.1896], ["Ga", 0.0, 0.5, 0.2336], ["Ga", 0.1667, 0.8333, 0.2336], ["Ga", 0.0, 0.0, 0.2336], ["Ga", 0.1667, 0.3333, 0.2336], ["Ga", 0.3333, 0.6667, 0.2336], ["Ga", 0.3333, 0.1667, 0.2336], ["Ga", 0.5, 0.5, 0.2336], ["Ga", 0.6667, 0.8333, 0.2336], ["Ga", 0.5, 0.0, 0.2336], ["Ga", 0.6667, 0.3333, 0.2336], ["Ga", 0.8333, 0.6667, 0.2336], ["Ga", 0.8333, 0.1667, 0.2336], ["N", 0.1667, 0.6667, 0.248], ["N", 0.3333, 1.0, 0.248], ["N", 0.1667, 0.1667, 0.248], ["N", 0.3333, 0.5, 0.248], ["N", 0.5, 0.8333, 0.248], ["N", 0.5, 0.3333, 0.248], ["N", 0.6667, 0.6667, 0.248], ["N", 0.8333, 1.0, 0.248], ["N", 0.6667, 0.1667, 0.248], ["N", 0.8333, 0.5, 0.248], ["N", 0.0, 0.8333, 0.248], ["N", 1.0, 0.3333, 0.248], ["H", 0.3333, 1.0, 0.2709], ["H", 0.1667, 0.1667, 0.2709], ["H", 0.3333, 0.5, 0.2709], ["H", 0.5, 0.8333, 0.2709], ["H", 0.6667, 0.6667, 0.2709], ["H", 0.6667, 0.1667, 0.2709], ["H", 0.8333, 0.5, 0.2709], ["H", 0.0, 0.8333, 0.2709], ["H", 1.0, 0.3333, 0.2709], ["O", 0.8284, 0.8364, 0.7156], ["Ta", 0.8621, 0.521, 0.9354], ["Ta", 0.0156, 0.3317, 0.9294], ["O", 0.0002, 0.0144, 0.9594], ["Y", 0.1698, 0.6847, 0.8794], ["O", 0.5259, 0.549, 0.6702], ["O", 0.1741, 0.3741, 0.8351], ["O", 0.455, 0.2423, 0.7643], ["O", 0.1379, 0.0754, 0.7346], ["Y", 0.6686, 0.1494, 0.9289], ["O", 0.1348, 0.541, 0.7291], ["O", 0.9969, 0.6591, 0.9101], ["O", 0.8182, 0.6506, 0.6714], ["O", 0.0641, 0.2129, 0.7778], ["O", 0.1776, 0.1562, 0.8618], ["Ta", 0.7026, 0.1569, 0.8278], ["O", 0.0681, 0.6673, 0.8017], ["Ta", 0.8392, 0.0028, 0.6964], ["O", 0.5712, 0.7716, 0.8055], ["O", 0.8307, 0.3276, 0.7267], ["O", 0.3281, 0.3973, 0.7819], ["Ta", 0.1664, 0.3971, 0.7942], ["O", 0.8409, 0.1191, 0.8385], ["Ta", 0.3458, 0.5395, 0.933], ["O", 0.9825, 0.6417, 0.7197], ["O", 0.9678, 0.5738, 0.8554], ["O", 0.8527, 0.6431, 0.9622], ["O", 0.3353, 0.359, 0.7241], ["O", 0.6177, 0.5373, 0.7271], ["Ta", 0.0183, 0.0178, 0.772], ["O", 0.2738, 0.5976, 0.7861], ["Y", 0.5424, 0.8499, 0.8777], ["O", 0.005, 0.0113, 0.6734], ["O", 0.7679, 0.3451, 0.8303], ["O", 0.4475, 0.5355, 0.8429], ["O", 0.3367, 0.6589, 0.9603], ["Ta", 0.3962, 0.0355, 0.7579], ["O", 0.1437, 0.7951, 0.6739], ["O", 0.8283, 0.5028, 0.7762], ["O", 0.8929, 0.7348, 0.8227], ["O", 0.9859, 0.4694, 0.9598], ["Ta", 0.8563, 0.9816, 0.9329], ["Ta", 0.1429, 0.628, 0.6918], ["O", 0.6762, 0.1279, 0.7876], ["Ta", 0.4761, 0.4144, 0.7566], ["O", 0.7019, 0.5307, 0.8424], ["Ta", 0.6828, 0.6596, 0.6934], ["Y", 0.3458, 0.0613, 0.8661], ["O", 0.7123, 0.0319, 0.7201], ["O", 0.2795, 0.9944, 0.7954], ["O", 0.858, 0.1664, 0.9569], ["O", 0.3556, 0.8713, 0.9013], ["Y", 0.5037, 0.3419, 0.9276], ["O", 0.4374, 0.9004, 0.7749], ["Ta", 0.3161, 0.3439, 0.8614], ["Ta", 0.0977, 0.8475, 0.8097], ["O", 0.6767, 0.3075, 0.6721], ["Y", 0.8457, 0.6836, 0.8787], ["O", 0.7099, 0.7843, 0.8557], ["Ta", 0.621, 0.6353, 0.8259], ["Ta", 0.8679, 0.5434, 0.8193], ["O", 0.4661, 0.4907, 0.9573], ["Ta", 0.4024, 0.7623, 0.8034], ["O", 0.3458, 0.3832, 0.903], ["O", 0.4592, 0.6663, 0.9051], ["O", 0.5157, 0.0166, 0.6715], ["O", 0.193, 0.8507, 0.9602], ["O", 0.0083, 0.4888, 0.6693], ["O", 0.2663, 0.9236, 0.7316], ["O", 0.988, 0.1733, 0.9073], ["O", 0.5395, 0.0362, 0.8494], ["O", 0.4938, 0.1553, 0.9075], ["Ta", 0.3222, 0.9827, 0.9339], ["O", 0.6909, 0.8314, 0.6714], ["O", 0.2923, 0.1626, 0.6755], ["O", 0.8028, 0.1283, 0.6691], ["O", 0.1591, 0.8596, 0.8506], ["O", 0.9988, 0.3976, 0.7787], ["O", 0.1664, 0.3269, 0.6716], ["O", 0.4427, 0.2888, 0.8545], ["O", 0.3489, 0.7503, 0.8437], ["Y", 0.9536, 0.0354, 0.8612], ["O", 0.8387, 0.9687, 0.7674], ["O", 0.5427, 0.1277, 0.7285], ["O", 0.7154, 0.5077, 0.9089], ["O", 0.9868, 0.1631, 0.7158], ["O", 0.5956, 0.547, 0.787], ["O", 0.4989, 0.0066, 0.9581], ["O", 0.7113, 0.9994, 0.9057], ["O", 0.1656, 0.4924, 0.9086], ["O", 0.3065, 0.6637, 0.6724], ["O", 0.7107, 0.8571, 0.958], ["Ta", 0.946, 0.4925, 0.7465], ["O", 0.1669, 0.3608, 0.9576], ["O", 0.024, 0.8485, 0.7668], ["Y", 0.0546, 0.8638, 0.7119], ["Y", 0.8497, 0.1704, 0.7577], ["O", 0.2152, 0.0081, 0.9062], ["O", 0.3585, 0.1582, 0.9578], ["O", 0.682, 0.3442, 0.9569], ["Ta", 0.1924, 0.2204, 0.7006], ["Ta", 0.6539, 0.1542, 0.6946], ["O", 0.8642, 0.3491, 0.9126], ["O", 0.8922, 0.8874, 0.9015], ["O", 0.0386, 0.9979, 0.8145]]}, "structure_after_r2scan": {"lattice_angstrom": [[9.567, 5.524, 0.0], [-9.567, 5.524, 0.0], [0.0, 0.0, 44.474]], "sites_fractional": [["Ga", 0.9957, 0.4938, 0.6283], ["Ga", 0.1631, 0.8265, 0.6331], ["Ga", 0.9998, 0.0001, 0.6312], ["Ga", 0.1626, 0.3312, 0.6307], ["Ga", 0.3303, 0.6634, 0.6314], ["Ga", 0.3248, 0.1629, 0.6344], ["Ga", 0.4974, 0.5004, 0.6302], ["Ga", 0.6647, 0.8295, 0.6299], ["Ga", 0.4967, 0.9977, 0.6304], ["Ga", 0.6644, 0.329, 0.6316], ["Ga", 0.8301, 0.6618, 0.63], ["Ga", 0.8281, 0.1612, 0.6286], ["N", 0.164, 0.6641, 0.616], ["N", 0.3272, 0.9972, 0.6185], ["N", 0.1645, 0.1652, 0.6163], ["N", 0.3296, 0.4978, 0.6165], ["N", 0.4975, 0.8304, 0.6171], ["N", 0.4951, 0.3289, 0.6187], ["N", 0.6661, 0.6647, 0.6152], ["N", 0.8322, 0.9955, 0.6158], ["N", 0.6625, 0.1636, 0.6152], ["N", 0.8291, 0.4955, 0.6162], ["N", 0.9987, 0.831, 0.618], ["N", 0.9956, 0.3274, 0.6157], ["Ga", 0.167, 0.6672, 0.5725], ["Ga", 0.3319, 0.0, 0.5736], ["Ga", 0.1669, 0.1667, 0.5728], ["Ga", 0.3327, 0.5, 0.5727], ["Ga", 0.4996, 0.8329, 0.5728], ["Ga", 0.4988, 0.3321, 0.5736], ["Ga", 0.6668, 0.6666, 0.572], ["Ga", 0.8336, 0.9992, 0.5723], ["Ga", 0.666, 0.1665, 0.5721], ["Ga", 0.8323, 0.4992, 0.5723], ["Ga", 0.0003, 0.8333, 0.5733], ["Ga", 0.9999, 0.3324, 0.572], ["N", 0.0, 0.5, 0.5581], ["N", 0.1667, 0.8333, 0.5581], ["N", 0.0, 0.0, 0.5581], ["N", 0.1667, 0.3333, 0.5581], ["N", 0.3333, 0.6667, 0.5581], ["N", 0.3333, 0.1667, 0.5581], ["N", 0.5, 0.5, 0.5581], ["N", 0.6667, 0.8333, 0.5581], ["N", 0.5, 0.0, 0.5581], ["N", 0.6667, 0.3333, 0.5581], ["N", 0.8333, 0.6667, 0.5581], ["N", 0.8333, 0.1667, 0.5581], ["Ga", 0.0, 0.5, 0.5141], ["Ga", 0.1667, 0.8333, 0.5141], ["Ga", 0.0, 0.0, 0.5141], ["Ga", 0.1667, 0.3333, 0.5141], ["Ga", 0.3333, 0.6667, 0.5141], ["Ga", 0.3333, 0.1667, 0.5141], ["Ga", 0.5, 0.5, 0.5141], ["Ga", 0.6667, 0.8333, 0.5141], ["Ga", 0.5, 0.0, 0.5141], ["Ga", 0.6667, 0.3333, 0.5141], ["Ga", 0.8333, 0.6667, 0.5141], ["Ga", 0.8333, 0.1667, 0.5141], ["N", 0.1667, 0.6667, 0.4997], ["N", 0.3333, 1.0, 0.4997], ["N", 0.1667, 0.1667, 0.4997], ["N", 0.3333, 0.5, 0.4997], ["N", 0.5, 0.8333, 0.4997], ["N", 0.5, 0.3333, 0.4997], ["N", 0.6667, 0.6667, 0.4997], ["N", 0.8333, 1.0, 0.4997], ["N", 0.6667, 0.1667, 0.4997], ["N", 0.8333, 0.5, 0.4997], ["N", 0.0, 0.8333, 0.4997], ["N", 1.0, 0.3333, 0.4997], ["Ga", 0.1667, 0.6667, 0.4557], ["Ga", 0.3333, 1.0, 0.4557], ["Ga", 0.1667, 0.1667, 0.4557], ["Ga", 0.3333, 0.5, 0.4557], ["Ga", 0.5, 0.8333, 0.4557], ["Ga", 0.5, 0.3333, 0.4557], ["Ga", 0.6667, 0.6667, 0.4557], ["Ga", 0.8333, 1.0, 0.4557], ["Ga", 0.6667, 0.1667, 0.4557], ["Ga", 0.8333, 0.5, 0.4557], ["Ga", 0.0, 0.8333, 0.4557], ["Ga", 1.0, 0.3333, 0.4557], ["N", 0.0, 0.5, 0.4413], ["N", 0.1667, 0.8333, 0.4413], ["N", 0.0, 0.0, 0.4413], ["N", 0.1667, 0.3333, 0.4413], ["N", 0.3333, 0.6667, 0.4413], ["N", 0.3333, 0.1667, 0.4413], ["N", 0.5, 0.5, 0.4413], ["N", 0.6667, 0.8333, 0.4413], ["N", 0.5, 0.0, 0.4413], ["N", 0.6667, 0.3333, 0.4413], ["N", 0.8333, 0.6667, 0.4413], ["N", 0.8333, 0.1667, 0.4413], ["Ga", 0.0, 0.5, 0.3973], ["Ga", 0.1667, 0.8333, 0.3973], ["Ga", 0.0, 0.0, 0.3973], ["Ga", 0.1667, 0.3333, 0.3973], ["Ga", 0.3333, 0.6667, 0.3973], ["Ga", 0.3333, 0.1667, 0.3973], ["Ga", 0.5, 0.5, 0.3973], ["Ga", 0.6667, 0.8333, 0.3973], ["Ga", 0.5, 0.0, 0.3973], ["Ga", 0.6667, 0.3333, 0.3973], ["Ga", 0.8333, 0.6667, 0.3973], ["Ga", 0.8333, 0.1667, 0.3973], ["N", 0.1667, 0.6667, 0.3829], ["N", 0.3333, 1.0, 0.3829], ["N", 0.1667, 0.1667, 0.3829], ["N", 0.3333, 0.5, 0.3829], ["N", 0.5, 0.8333, 0.3829], ["N", 0.5, 0.3333, 0.3829], ["N", 0.6667, 0.6667, 0.3829], ["N", 0.8333, 1.0, 0.3829], ["N", 0.6667, 0.1667, 0.3829], ["N", 0.8333, 0.5, 0.3829], ["N", 0.0, 0.8333, 0.3829], ["N", 1.0, 0.3333, 0.3829], ["H", 0.3333, 1.0, 0.36], ["H", 0.1667, 0.1667, 0.36], ["H", 0.3333, 0.5, 0.36], ["H", 0.5, 0.8333, 0.36], ["H", 0.6667, 0.6667, 0.36], ["H", 0.6667, 0.1667, 0.36], ["H", 0.8333, 0.5, 0.36], ["H", 0.0, 0.8333, 0.36], ["H", 1.0, 0.3333, 0.36], ["Ga", 0.0014, 0.5015, 0.0007], ["Ga", 0.1685, 0.8349, 0.0014], ["Ga", 0.0048, 0.005, 0.9991], ["Ga", 0.1695, 0.339, 1.0], ["Ga", 0.3359, 0.6716, 0.0022], ["Ga", 0.3372, 0.1666, 0.9991], ["Ga", 0.4981, 0.5019, 0.9997], ["Ga", 0.6736, 0.8388, 0.9978], ["Ga", 0.5009, 0.001, 0.0004], ["Ga", 0.6703, 0.3387, 0.9989], ["Ga", 0.8374, 0.6696, 0.0013], ["Ga", 0.8399, 0.1693, 0.0], ["N", 0.1669, 0.6674, 0.015], ["N", 0.3358, 0.0018, 0.0155], ["N", 0.1721, 0.1723, 0.0132], ["N", 0.3348, 0.5029, 0.0152], ["N", 0.507, 0.8371, 0.0141], ["N", 0.503, 0.3371, 0.0135], ["N", 0.6675, 0.669, 0.0129], ["N", 0.8374, 0.0033, 0.0144], ["N", 0.6718, 0.1712, 0.013], ["N", 0.8352, 0.5012, 0.0152], ["N", 0.0026, 0.8384, 0.0145], ["N", 0.0024, 0.3354, 0.0148], ["Ga", 0.1663, 0.6666, 0.0587], ["Ga", 0.3339, 0.0006, 0.0586], ["Ga", 0.1676, 0.1674, 0.0576], ["Ga", 0.3334, 0.4999, 0.0587], ["Ga", 0.5019, 0.8344, 0.0581], ["Ga", 0.5004, 0.3337, 0.0577], ["Ga", 0.6663, 0.6673, 0.0576], ["Ga", 0.8337, 0.0002, 0.0581], ["Ga", 0.6677, 0.1677, 0.0577], ["Ga", 0.8333, 0.4996, 0.0585], ["Ga", 0.0006, 0.8346, 0.0583], ["Ga", 0.0003, 0.3334, 0.0585], ["N", 0.0, 0.5, 0.0728], ["N", 0.1667, 0.8333, 0.0728], ["N", 0.0, 0.0, 0.0728], ["N", 0.1667, 0.3333, 0.0728], ["N", 0.3333, 0.6667, 0.0728], ["N", 0.3333, 0.1667, 0.0728], ["N", 0.5, 0.5, 0.0728], ["N", 0.6667, 0.8333, 0.0728], ["N", 0.5, 0.0, 0.0728], ["N", 0.6667, 0.3333, 0.0728], ["N", 0.8333, 0.6667, 0.0728], ["N", 0.8333, 0.1667, 0.0728], ["Ga", 0.0, 0.5, 0.1168], ["Ga", 0.1667, 0.8333, 0.1168], ["Ga", 0.0, 0.0, 0.1168], ["Ga", 0.1667, 0.3333, 0.1168], ["Ga", 0.3333, 0.6667, 0.1168], ["Ga", 0.3333, 0.1667, 0.1168], ["Ga", 0.5, 0.5, 0.1168], ["Ga", 0.6667, 0.8333, 0.1168], ["Ga", 0.5, 0.0, 0.1168], ["Ga", 0.6667, 0.3333, 0.1168], ["Ga", 0.8333, 0.6667, 0.1168], ["Ga", 0.8333, 0.1667, 0.1168], ["N", 0.1667, 0.6667, 0.1312], ["N", 0.3333, 1.0, 0.1312], ["N", 0.1667, 0.1667, 0.1312], ["N", 0.3333, 0.5, 0.1312], ["N", 0.5, 0.8333, 0.1312], ["N", 0.5, 0.3333, 0.1312], ["N", 0.6667, 0.6667, 0.1312], ["N", 0.8333, 1.0, 0.1312], ["N", 0.6667, 0.1667, 0.1312], ["N", 0.8333, 0.5, 0.1312], ["N", 0.0, 0.8333, 0.1312], ["N", 1.0, 0.3333, 0.1312], ["Ga", 0.1667, 0.6667, 0.1752], ["Ga", 0.3333, 1.0, 0.1752], ["Ga", 0.1667, 0.1667, 0.1752], ["Ga", 0.3333, 0.5, 0.1752], ["Ga", 0.5, 0.8333, 0.1752], ["Ga", 0.5, 0.3333, 0.1752], ["Ga", 0.6667, 0.6667, 0.1752], ["Ga", 0.8333, 1.0, 0.1752], ["Ga", 0.6667, 0.1667, 0.1752], ["Ga", 0.8333, 0.5, 0.1752], ["Ga", 0.0, 0.8333, 0.1752], ["Ga", 1.0, 0.3333, 0.1752], ["N", 0.0, 0.5, 0.1896], ["N", 0.1667, 0.8333, 0.1896], ["N", 0.0, 0.0, 0.1896], ["N", 0.1667, 0.3333, 0.1896], ["N", 0.3333, 0.6667, 0.1896], ["N", 0.3333, 0.1667, 0.1896], ["N", 0.5, 0.5, 0.1896], ["N", 0.6667, 0.8333, 0.1896], ["N", 0.5, 0.0, 0.1896], ["N", 0.6667, 0.3333, 0.1896], ["N", 0.8333, 0.6667, 0.1896], ["N", 0.8333, 0.1667, 0.1896], ["Ga", 0.0, 0.5, 0.2336], ["Ga", 0.1667, 0.8333, 0.2336], ["Ga", 0.0, 0.0, 0.2336], ["Ga", 0.1667, 0.3333, 0.2336], ["Ga", 0.3333, 0.6667, 0.2336], ["Ga", 0.3333, 0.1667, 0.2336], ["Ga", 0.5, 0.5, 0.2336], ["Ga", 0.6667, 0.8333, 0.2336], ["Ga", 0.5, 0.0, 0.2336], ["Ga", 0.6667, 0.3333, 0.2336], ["Ga", 0.8333, 0.6667, 0.2336], ["Ga", 0.8333, 0.1667, 0.2336], ["N", 0.1667, 0.6667, 0.248], ["N", 0.3333, 1.0, 0.248], ["N", 0.1667, 0.1667, 0.248], ["N", 0.3333, 0.5, 0.248], ["N", 0.5, 0.8333, 0.248], ["N", 0.5, 0.3333, 0.248], ["N", 0.6667, 0.6667, 0.248], ["N", 0.8333, 1.0, 0.248], ["N", 0.6667, 0.1667, 0.248], ["N", 0.8333, 0.5, 0.248], ["N", 0.0, 0.8333, 0.248], ["N", 1.0, 0.3333, 0.248], ["H", 0.3333, 1.0, 0.2709], ["H", 0.1667, 0.1667, 0.2709], ["H", 0.3333, 0.5, 0.2709], ["H", 0.5, 0.8333, 0.2709], ["H", 0.6667, 0.6667, 0.2709], ["H", 0.6667, 0.1667, 0.2709], ["H", 0.8333, 0.5, 0.2709], ["H", 0.0, 0.8333, 0.2709], ["H", 1.0, 0.3333, 0.2709], ["O", 0.8259, 0.8314, 0.7158], ["Ta", 0.8492, 0.527, 0.9331], ["Ta", 0.0161, 0.3503, 0.9298], ["O", 0.0018, 0.0213, 0.9581], ["Y", 0.1657, 0.6932, 0.8803], ["O", 0.5209, 0.5447, 0.6701], ["O", 0.138, 0.3218, 0.839], ["O", 0.4691, 0.2521, 0.7644], ["O", 0.1125, 0.0622, 0.7345], ["Y", 0.6688, 0.1571, 0.931], ["O", 0.1382, 0.534, 0.7296], ["O", 0.9693, 0.6552, 0.9036], ["O", 0.8121, 0.6433, 0.6719], ["O", 0.039, 0.1939, 0.7771], ["O", 0.1981, 0.147, 0.8612], ["Ta", 0.6894, 0.1609, 0.8266], ["O", 0.1346, 0.7073, 0.802], ["Ta", 0.8318, 0.9959, 0.697], ["O", 0.5288, 0.7524, 0.8059], ["O", 0.8275, 0.326, 0.7298], ["O", 0.3046, 0.3584, 0.7842], ["Ta", 0.1489, 0.3652, 0.7978], ["O", 0.8333, 0.1251, 0.832], ["Ta", 0.3463, 0.5458, 0.9344], ["O", 0.9896, 0.6372, 0.7207], ["O", 0.0066, 0.5374, 0.8486], ["O", 0.8554, 0.6526, 0.9611], ["O", 0.3172, 0.347, 0.7244], ["O", 0.6036, 0.5318, 0.7269], ["Ta", 0.9965, 0.9988, 0.7728], ["O", 0.2542, 0.5617, 0.7896], ["Y", 0.5348, 0.8502, 0.88], ["O", 0.0, 0.0136, 0.6734], ["O", 0.7479, 0.3479, 0.8309], ["O", 0.4119, 0.5065, 0.8411], ["O", 0.3446, 0.6705, 0.9612], ["Ta", 0.408, 0.0425, 0.7609], ["O", 0.1429, 0.7903, 0.6748], ["O", 0.8653, 0.5333, 0.7796], ["O", 0.9396, 0.7372, 0.8335], ["O", 0.98, 0.4797, 0.9591], ["Ta", 0.8603, 0.9992, 0.9317], ["Ta", 0.1406, 0.6203, 0.6922], ["O", 0.6399, 0.1241, 0.7865], ["Ta", 0.4593, 0.4065, 0.7559], ["O", 0.7059, 0.5544, 0.8381], ["Ta", 0.6766, 0.6545, 0.6936], ["Y", 0.359, 0.0729, 0.8687], ["O", 0.7023, 0.0233, 0.72], ["O", 0.2895, 0.0271, 0.7968], ["O", 0.8619, 0.175, 0.9569], ["O", 0.358, 0.8665, 0.9043], ["Y", 0.491, 0.3381, 0.9261], ["O", 0.4064, 0.8808, 0.7775], ["Ta", 0.3116, 0.3391, 0.8662], ["Ta", 0.122, 0.865, 0.8118], ["O", 0.6728, 0.304, 0.6723], ["Y", 0.8131, 0.7014, 0.879], ["O", 0.6712, 0.7669, 0.8553], ["Ta", 0.5859, 0.6223, 0.8245], ["Ta", 0.8853, 0.5464, 0.8223], ["O", 0.4608, 0.4887, 0.958], ["Ta", 0.3535, 0.7372, 0.8059], ["O", 0.3132, 0.3716, 0.9073], ["O", 0.4691, 0.6609, 0.9062], ["O", 0.5042, 0.0111, 0.6716], ["O", 0.189, 0.8439, 0.9608], ["O", 0.005, 0.4832, 0.6696], ["O", 0.2718, 0.9428, 0.7347], ["O", 0.9919, 0.1939, 0.9064], ["O", 0.5402, 0.0404, 0.851], ["O", 0.4938, 0.1512, 0.9097], ["Ta", 0.3217, 0.9779, 0.9355], ["O", 0.6862, 0.8267, 0.6716], ["O", 0.2815, 0.1553, 0.6756], ["O", 0.7935, 0.1211, 0.6692], ["O", 0.1969, 0.8751, 0.8505], ["O", 0.9894, 0.384, 0.781], ["O", 0.155, 0.3203, 0.6717], ["O", 0.4615, 0.3139, 0.8687], ["O", 0.3414, 0.7346, 0.8482], ["Y", 0.9762, 0.0822, 0.8586], ["O", 0.816, 0.9502, 0.7686], ["O", 0.5439, 0.1262, 0.7288], ["O", 0.6973, 0.5179, 0.9099], ["O", 0.9731, 0.161, 0.7159], ["O", 0.5714, 0.5473, 0.7852], ["O", 0.4999, 0.0075, 0.9595], ["O", 0.7077, 0.0096, 0.9064], ["O", 0.1673, 0.5103, 0.9102], ["O", 0.3045, 0.6585, 0.6724], ["O", 0.7173, 0.8688, 0.9568], ["Ta", 0.9563, 0.4881, 0.7483], ["O", 0.1629, 0.3727, 0.9586], ["O", 0.0202, 0.8401, 0.7698], ["Y", 0.057, 0.8574, 0.7141], ["Y", 0.8274, 0.1552, 0.7593], ["O", 0.215, 0.0006, 0.9073], ["O", 0.3564, 0.1565, 0.9583], ["O", 0.6777, 0.3521, 0.9564], ["Ta", 0.1754, 0.2087, 0.7002], ["Ta", 0.646, 0.1475, 0.694], ["O", 0.8589, 0.3586, 0.9126], ["O", 0.8919, 0.9154, 0.8969], ["O", 0.0282, 0.9944, 0.8153]]}, "definitions": "The barrier for holes is the channel's valence edge less the insulator's, and that for electrons is the insulator's conduction edge less the channel's. By our own rule, the glass's valence edge passes over one filled level for every 20 anions, which in oxides usually puts it 0.2 to 0.7 eV under the highest, and with nitrogen can put it further. Its conduction edge passes over up to as many empty levels that are spread over fewer than ten atoms.", "run_times": ["r²SCAN and HSE06 on the channel's crystal (4 atoms): 11 s on 16 vCPUs (Intel Xeon).", "melt, quench and vibrations of the glass with PET-MAD, 6 runs (96 atoms): 1,650 to 1,811 s each on 4 vCPUs (AMD EPYC).", "r²SCAN relaxation of the glass in the DFT code, 6 runs (96 atoms): 253 to 549 s each on 16 vCPUs (AMD EPYC, Intel Xeon).", "levels of the glass in the DFT code, once with HSE06 and twice with dielectric-dependent PBE0, 6 runs (96 atoms): 205 to 773 s each on 16 vCPUs (AMD EPYC, Intel Xeon).", "melt and quench of the insulator on the channel with PET-MAD, 10 runs (273 atoms): 697 to 4,162 s each on 16 vCPUs (AMD EPYC, Intel Xeon).", "r²SCAN relaxation of the stack in the DFT code, 10 runs (363 atoms): 360 to 824 s each on 16 vCPUs (AMD EPYC, Intel Xeon)."]}